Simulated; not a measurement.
{"formula": "Sc2Mg2Fe", "space_group": "I4/mmm", "property": "magnetic ordering temperature, exchange couplings and magnons", "method": {"name": "r²SCAN linear response, with a classical Monte Carlo", "program": "The DFT code and UppASD 6.0.2"}, "notes": ["The spins are turned slightly, with all the electrons free to relax, and the energy is mapped on E = −Σ J e·e over pairs of unit vectors, so a positive J favours parallel spins.", "The Curie–Weiss temperature is much rougher than an ordering temperature, and can have the wrong sign where couplings compete.", "A coupling's neighbours are the number of such pairs that an atom of its first site has, on average.", "The remaining notes are on the crystal's structure and ground state.", "r²SCAN puts the magnetic metals Cr, Fe and Co too low in energy beside many of their compounds, so one that has been made can seem unstable, most of all where that element is among its competing phases.", "r²SCAN can give a metal moments that are too large, or that the real one lacks, and can choose the wrong order."], "caution": "Some of these results are doubtful; see the notes after them.", "structure": {"cell": {"a": 3.238, "c": 19.681}, "sites": [["Sc", "4e", 0, 0, 0.4215], ["Mg", "4e", 0, 0, 0.1963], ["Fe", "2a", 0, 0, 0]], "relaxed_in": "r²SCAN", "starting_structure": "a calculated one from the Alexandria database"}, "values": {"neel_temperature_K": 829, "mean_field_temperature_K": 1200, "curie_weiss_temperature_K": 1100, "model_keeps_the_order": true, "magnon_bandwidth_meV": 691, "fastest_magnon_speed_km_per_s": 42, "slowest_magnon_speed_km_per_s": 31, "mean_spins_with_what_they_induce_μB": {"Fe": 1.3}, "chief_couplings": [{"pair": "Fe–Fe", "distance_Å": 3.24, "neighbours": 4, "spins": "parallel", "J_meV": 54.6}, {"pair": "Fe–Fe", "distance_Å": 4.58, "neighbours": 4, "spins": "parallel", "J_meV": 10.5}, {"pair": "Fe–Fe", "distance_Å": 6.48, "neighbours": 4, "spins": "parallel", "J_meV": 8.5}, {"pair": "Fe–Fe", "distance_Å": 10.1, "neighbours": 8, "spins": "opposed", "J_meV": -1.1}]}, "ground_state": {"method": "r²SCAN", "program": "dft", "energy_above_hull_meV_per_atom": 31, "magnetic_order": "antiferromagnetic"}, "notes_on_the_results": {"notes": ["In this calculation it is a metal. The moment on Sc (0.43 μB) counts as induced, and not as a spin. Induced moments are by Hirshfeld's partitioning.", "All of one atom's couplings add up to: Fe +311 meV. In such a sum each counts as positive where it favours this order. The model fades them out between 12 and 24 Å, and each sum is of the faded ones, though the chief couplings are given whole. In the model, parallel spins lie 13 meV per spin above this order, with the structure held.", "In the model this order is stable against every small turn, so no spiral, canting or other order lies lower.", "In one direction its order has next to no stiffness, since its layers or chains are hardly coupled or since couplings cancel, and a lone layer or chain of such spins never quite orders. So the Monte Carlo's figure is only an estimate: the temperature at which the order spreads across the finite sample that was simulated, or across one of its layers. Whether and where the real crystal orders would depend on its anisotropy and on quantum fluctuations, which are left out.", "The magnons are from linear spin-wave theory without anisotropy. The higher magnons would be broadened by the electrons' spin flips.", "The response is on a k-mesh of 675 points, with a smearing of 0.1 eV.", "A metal's distant couplings converge slowly. In our test on 142 metals of up to 16 atoms, by the force theorem, a k-mesh 1.5 times as fine, with the couplings faded out by 36 Å, changed the mean-field temperature by a median 1%. It changed those stiffnesses and magnon speeds that we would give as values by a median 3%, and one in ten by over 14%, and it reversed the order's stability against small turns in 9 of the metals."]}, "run_times": {"this_property": ["r²SCAN single point (10 atoms, 72 k-points, spin-polarised, light settings): 8 s on 4 vCPUs (AMD EPYC).", "r²SCAN single point with exchange couplings (10 atoms, 675 k-points, spin-polarised): 7.1 min on 8 vCPUs (Intel Xeon).", "UppASD, classical Heisenberg Monte Carlo temperature scan with the model's ground state and spin waves (2 spins and 586 couplings per cell, supercells of some thousands of spins): 6.8 min on 2 vCPUs (AMD EPYC).", "Together these used 71 vCPU-minutes."]}}